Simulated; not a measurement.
{"formula": "Cu3MnSe4", "space_group": "I-42m", "property": "phonon spectrum", "method": {"name": "harmonic phonons by finite displacements in r²SCAN", "program": "The DFT code for the forces and phonopy 4.13 for the dynamical matrices, with our own scripts for the force constants, their interpolation and the sums", "known_error": "In our tests on crystals that r²SCAN makes magnetic metals, the highest optical frequency at Γ, without any longitudinal shift, was typically 4% from the measured one and at worst 19% (12 crystals), but it gave a stable ferromagnet (hcp Co) a large imaginary mode in two programs. Those tests had phonopy's usual interpolation, and not this one, which hasn't been tested against measurement. It's least sure for the softest sound waves, which it can make too stiff or too soft, and so for the displacements, above all in layers, chains or molecules."}, "notes": ["The force constants are from frozen waves at 4 distinct wavevectors, on a superlattice that is at least 11 Å across.", "The electrons are smeared by 0.15 eV, which weakens any anomaly that comes from the Fermi surface.", "The sums over the modes are given whether or not the crystal survives to each temperature, and leave out anharmonicity, thermal expansion, the electrons' part and the spins' part.", "The forces are those of its calculated ferrimagnetic order at 0 K.", "The k-points can move a metal's low modes far: in our tests a denser mesh raised one by half in one metal, and made a large imaginary one real in another.", "An instability that the Fermi surface causes between the calculated wavevectors could be missed, as could a weak one to a uniform strain.", "The Debye temperature is that of a Debye spectrum with the same mean frequency, and can lie far from the usual one, which rests on the sound waves.", "Wavevectors q are in the reciprocal axes of the conventional cell.", "The remaining notes are on the crystal's structure and ground state.", "Without a U, r²SCAN can turn an insulating sulfide or selenide with moments into a metal, as r²SCAN did GaV₄S₈ in our tests, though most such metals had no gap in HSE06 either.", "r²SCAN can give a metal moments that are too large, or that the real one lacks, and can choose the wrong order."], "structure": {"cell": {"a": 5.515, "c": 11.069}, "sites": [["Cu", "2a", 0, 0, 0], ["Cu", "4d", 0, 0.5, 0.25], ["Mn", "2b", 0, 0, 0.5], ["Se", "8i", 0.2533, 0.2533, 0.3732]], "relaxed_in": "r²SCAN", "starting_structure": "a calculated one from the Open Quantum Materials Database"}, "values": {"has_imaginary_modes": false, "highest_frequency_cm-1": 248, "optical_frequencies_at_gamma_cm-1": [62, 63, 63, 65, 65, 69, 138, 169, 169, 174, 174, 174, 202, 202, 203, 205, 205, 206, 245, 245, 248], "frequencies_at_zone_boundary_cm-1": {"q = (1/2, 0, 1/2)": [40, 45, 51, 55, 58, 59, 69, 73, 111, 119, 146, 153, 170, 184, 189, 195, 199, 199, 202, 205, 206, 240, 243, 245], "q = (1/2, 1/2, 0)": [45, 46, 48, 50, 51, 51, 64, 74, 131, 135, 139, 143, 177, 190, 198, 198, 200, 202, 203, 204, 205, 238, 238, 245], "q = (0, 0, 1)": [48, 48, 51, 51, 60, 62, 62, 67, 101, 110, 160, 173, 173, 175, 190, 199, 199, 200, 201, 201, 203, 242, 245, 245]}, "dispersion_cm-1": {"(ζ, 0, 0)": {"ζ = 0": [0, 0, 0, 62, 63, 63, 65, 65, 69, 138, 169, 169, 174, 174, 174, 202, 202, 203, 205, 205, 206, 245, 245, 248], "ζ = 1/4*": [27, 27, 52, 57, 58, 64, 64, 68, 73, 138, 154, 163, 171, 179, 184, 199, 200, 201, 204, 205, 208, 243, 244, 247], "ζ = 1/2*": [44, 46, 47, 48, 64, 65, 67, 72, 104, 130, 136, 159, 168, 182, 191, 195, 199, 200, 203, 204, 207, 242, 242, 245], "ζ = 3/4*": [44, 44, 55, 55, 58, 60, 64, 67, 113, 120, 144, 162, 170, 182, 191, 196, 199, 201, 201, 202, 203, 241, 243, 245], "ζ = 1": [48, 48, 51, 51, 60, 62, 62, 67, 101, 110, 160, 173, 173, 175, 190, 199, 199, 200, 201, 201, 203, 242, 245, 245]}, "(ζ, ζ, 0)": {"ζ = 0": [0, 0, 0, 62, 63, 63, 65, 65, 69, 138, 169, 169, 174, 174, 174, 202, 202, 203, 205, 205, 206, 245, 245, 248], "ζ = 1/8*": [11, 20, 42, 58, 61, 61, 65, 67, 71, 138, 159, 165, 172, 178, 181, 201, 201, 202, 204, 205, 207, 244, 245, 247], "ζ = 1/4*": [23, 39, 53, 56, 58, 65, 65, 72, 82, 139, 146, 158, 172, 183, 188, 199, 199, 201, 202, 206, 207, 242, 244, 244], "ζ = 3/8*": [36, 49, 51, 54, 56, 56, 58, 74, 112, 140, 142, 148, 175, 188, 195, 198, 200, 201, 202, 205, 206, 239, 240, 244], "ζ = 1/2": [45, 46, 48, 50, 51, 51, 64, 74, 131, 135, 139, 143, 177, 190, 198, 198, 200, 202, 203, 204, 205, 238, 238, 245]}, "(0, 0, ζ)": {"ζ = 0": [0, 0, 0, 62, 63, 63, 65, 65, 69, 138, 169, 169, 174, 174, 174, 202, 202, 203, 205, 205, 206, 245, 245, 248], "ζ = 1/4*": [14, 14, 27, 61, 62, 62, 65, 65, 68, 140, 164, 169, 169, 174, 181, 201, 201, 202, 204, 204, 206, 245, 245, 247], "ζ = 1/2*": [28, 28, 54, 60, 60, 61, 63, 63, 68, 140, 156, 171, 171, 174, 186, 200, 200, 202, 203, 203, 205, 245, 245, 245], "ζ = 3/4*": [40, 40, 56, 56, 60, 62, 62, 67, 81, 127, 158, 172, 172, 174, 189, 200, 200, 201, 201, 201, 204, 243, 245, 245], "ζ = 1": [48, 48, 51, 51, 60, 62, 62, 67, 101, 110, 160, 173, 173, 175, 190, 199, 199, 200, 201, 201, 203, 242, 245, 245]}}, "density_of_states": {"bin_width_cm-1": 20, "percent_of_modes": [0, 3, 18, 12, 1, 2, 6, 7, 5, 15, 18, 2, 11]}, "mean_frequency_cm-1": 144, "mean_frequency_by_element_cm-1": {"Cu": 135, "Mn": 179, "Se": 142}, "debye_temperature_of_the_mean_frequency_K": 276, "widest_gap_cm-1": 30, "branch_groups": [{"branches": 21, "range_cm-1": [0, 208], "kinetic_energy_percent": {"Se": 52, "Cu": 43}}, {"branches": 3, "range_cm-1": [238, 248], "kinetic_energy_percent": {"Mn": 61, "Se": 39}}], "zero_point_energy_meV_per_atom": 26.8, "vibrational_free_energy_meV_per_atom": {"50 K": 26, "100 K": 20, "200 K": -4, "298 K": -39, "600 K": -191, "1000 K": -451}, "vibrational_entropy_J_per_K_mol_atoms": {"50 K": 6.5, "100 K": 15.7, "200 K": 29.7, "298 K": 38.9, "600 K": 55.9, "1000 K": 68.6}, "isochoric_heat_capacity_J_per_K_mol_atoms": {"50 K": 9.4, "100 K": 17.2, "200 K": 22.4, "298 K": 23.8, "600 K": 24.6, "1000 K": 24.8}, "isochoric_specific_heat_at_298_K_J_per_g_K": 0.338, "mean_on_site_force_constant_N_per_m": {"Cu": 84, "Mn": 127, "Se": 116}, "rms_displacement_along_one_axis_at_298_K_Å": {"Cu": 0.146, "Mn": 0.136, "Se": 0.132}, "rms_displacement_along_one_axis_at_0_K_Å": {"Cu": 0.053, "Mn": 0.052, "Se": 0.047}, "rms_displacement_by_axis_at_298_K_Å": {"Cu": {"c": 0.146, "perpendicular to c": 0.145}, "Mn": {"c": 0.136, "perpendicular to c": 0.137}, "Se": {"c": 0.132, "perpendicular to c": 0.132}}}, "ground_state": {"method": "r²SCAN", "program": "dft", "energy_above_hull_meV_per_atom": 42, "magnetic_order": "ferrimagnetic"}, "notes_on_the_results": {"notes": ["For the interpolation, each force constant is shared among its pair's periodic images, with weights that fall as the seventh power of their distance, and the shares are then adjusted to meet Born and Huang's conditions of rotational invariance and zero stress. That leaves the modes at the superlattice's own wavevectors as they were calculated.", "The zone's boundary is listed only where a wave doubles the cell. The softest mode there has 52% of its kinetic energy on Se and 47% on Cu. Cu moves furthest.", "The dispersion's lines are in the reciprocal axes of the conventional cell, and run from Γ up to the wave that doubles the primitive cell. A point with * is interpolated, which is least sure for the lowest branches, and can make a real mode imaginary, or an imaginary one real.", "The remaining notes are on the crystal's structure and ground state.", "Another structure of this formula, one built by analogy with a form of Cu₃VSe₄, in space group P-43m, lies 10 meV per atom below the crystal."]}, "run_times": {"this_property": ["r²SCAN single point (8 atoms, 600 k-points, spin-polarised): 93 s on 4 vCPUs (Intel Xeon).", "r²SCAN single point, 34 runs (spin-polarised): from 85 s (8 atoms, 600 k-points) to 6.0 min (16 atoms, 300 k-points) on 16 vCPUs (Intel Xeon), summing to 2.1 h.", "phonopy, phonon spectrum and thermal properties from given force constants (8 atoms): 2 s on 4 vCPUs (AMD EPYC).", "phonopy, phonon spectrum and thermal properties from given force constants (8 atoms): 2 s on 1 vCPU (Intel Xeon).", "phonopy, phonon density of states from given force constants (8 atoms): 1 s on 1 vCPU (Intel Xeon).", "phonopy, phonon dispersion from given force constants (8 atoms): 1 s on 1 vCPU (Intel Xeon).", "Together these used 34 vCPU-hours."]}}